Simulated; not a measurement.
{"formula": "CrPt3", "space_group": "Pm-3m", "property": "lattice thermal conductivity", "of": {"temperature_K": 600}, "method": {"name": "the phonons' Boltzmann equation with three-phonon, four-phonon and isotope scattering but none by electrons or spins, and wave-like tunnelling between branches, on forces from r²SCAN", "program": "The DFT code, phono3py 4.13 and FourPhonon 1.3, with our own scripts for the force constants", "known_error": "In our test on six metals, against the lattice's part in published calculations that have the electrons' scattering, three came within 15% and three were about 2 to 4 times too high, and four carbides and nitrides that we checked for their high values were 4 to 9 times too high."}, "notes": ["The conductivity is a mean over directions, for the perfect lattice as it is at 0 K, whether or not that survives to this temperature.", "The force constants were fitted to the forces in 28 randomly displaced supercells, without the long-range forces of Born charges, which need a gap.", "In r²SCAN the crystal has no gap, or one of under 0.1 eV. Heat that electrons carry, which is most of a good metal's, is left out, and so is their scattering of phonons. In our test, InAs, InSb and black phosphorus, whose calculated gaps are under 0.1 eV, came within 13% of their measured conductivities. Cu, TiC and θ-TaN came within 15% of the lattice's part in published calculations that have that scattering, but W was 4 times as high. Al was about 2 to 3.5 times as high as published even without it.", "The strongest bonds set the cubic forces' share, which says little of a loosely held atom.", "The carriers' medians are weighted by the heat that each mode carries, and that of the free path needn't be the product of the other two. These medians follow whichever modes still carry the heat, so more scattering can raise them.", "Branches are counted from the lowest at each wavevector.", "The phonons' mesh has 3,375 wavevectors, and a listed mode's share of the heat is that of all its equivalent wavevectors together. The modes nearest Γ also stand for the longer waves that the mesh misses, so their shares, and those of the lowest frequencies, depend on the mesh.", "Tunnelling between branches is in the conductivity, and is left out of the shares of the heat and of the medians. Tunnelling isn't calculated again for any figure in grains, with one isotope or without four-phonon scattering.", "The grains' walls are taken to scatter every phonon.", "The heat capacity and the diffusivity too are the vibrations' alone.", "The supercells' electrons are smeared by 0.2 eV, which weakens any anomaly that comes from the Fermi surface.", "Wavevectors q are in the reciprocal axes of the conventional cell.", "The values leave out spin–orbit coupling.", "The remaining notes are on the crystal's structure and ground state.", "A non-collinear magnetic order, of which none was calculated, may be lower.", "r²SCAN can give a metal moments that are too large, or that the real one lacks, and can choose the wrong order."], "caution": "The crystal's structure or ground state is in some doubt; see the notes after the results.", "structure": {"cell": {"a": 3.9}, "sites": [["Cr", "1a", 0, 0, 0], ["Pt", "3c", 0, 0.5, 0.5]], "relaxed_in": "r²SCAN", "starting_structure": "a measured one from the Crystallography Open Database"}, "values": {"conductivity_W_per_m_K": 2.8, "isotopically_pure_conductivity_W_per_m_K": 2.8, "conductivity_in_100_nm_grains_W_per_m_K": 2.3, "lattice_thermal_diffusivity_mm2_per_s": 1.0, "isochoric_heat_capacity_MJ_per_m3_K": 2.76, "heat_carriers": {"median_free_path_nm": 8.2, "median_speed_km_per_s": 2.0, "median_lifetime_ps": 3.9, "percent_of_heat_capacity_that_carries_half_the_heat": 2.0}, "frequency_below_which_heat_is_carried_cm-1": {"50%": 63, "90%": 136}, "percent_of_heat_by_frequency_cm-1": {"0 to 20": 7, "20 to 40": 25, "40 to 60": 16, "60 to 80": 18, "80 to 100": 12, "100 to 120": 7, "120 to 140": 8, "140 to 160": 6, "over 160": 2}, "percent_of_heat_by_branch": {"1": 22, "2": 19, "3": 36, "4": 4, "5": 2, "6": 7, "7 to 12": 11}, "modes_that_carry_the_most_heat": [{"branch": 3, "at": "q = (1/15, 0, 0)", "equivalent_wavevectors": 6, "frequency_cm-1": 24, "speed_km_per_s": 4.2, "lifetime_ps": 67, "percent_of_heat": 10.1}, {"branch": 3, "at": "q = (1/15, 1/15, 0)", "equivalent_wavevectors": 12, "frequency_cm-1": 35, "speed_km_per_s": 4.2, "lifetime_ps": 19, "percent_of_heat": 4.9}, {"branch": 1, "at": "q = (1/15, 1/15, 0)", "equivalent_wavevectors": 12, "frequency_cm-1": 17, "speed_km_per_s": 2.0, "lifetime_ps": 44, "percent_of_heat": 2.6}, {"branch": 3, "at": "q = (2/15, 1/15, 0)", "equivalent_wavevectors": 24, "frequency_cm-1": 54, "speed_km_per_s": 3.8, "lifetime_ps": 7.0, "percent_of_heat": 2.4}, {"branch": 3, "at": "q = (2/15, 1/15, 1/15)", "equivalent_wavevectors": 24, "frequency_cm-1": 59, "speed_km_per_s": 3.8, "lifetime_ps": 5.6, "percent_of_heat": 1.8}, {"branch": 1, "at": "q = (2/15, 1/15, 0)", "equivalent_wavevectors": 24, "frequency_cm-1": 28, "speed_km_per_s": 2.1, "lifetime_ps": 16, "percent_of_heat": 1.6}, {"branch": 2, "at": "q = (1/15, 1/15, 0)", "equivalent_wavevectors": 12, "frequency_cm-1": 19, "speed_km_per_s": 2.4, "lifetime_ps": 19, "percent_of_heat": 1.6}, {"branch": 3, "at": "q = (1/5, 2/15, 1/15)", "equivalent_wavevectors": 48, "frequency_cm-1": 84, "speed_km_per_s": 3.0, "lifetime_ps": 3.8, "percent_of_heat": 1.4}], "heat_capacity_weighted_anharmonic_linewidth_percent_of_frequency": 2.8, "cubic_forces_at_classical_thermal_displacements_percent_of_harmonic": 22, "four_phonon_percent_of_heat_carrying_phonons_scattering": 11, "tunnelling_percent_of_conductivity": 5}, "ground_state": {"method": "r²SCAN", "program": "dft", "energy_above_hull_meV_per_atom": 0, "magnetic_order": "antiferromagnetic", "kind_of_order_is_decided_in_this_method": false}, "notes_on_the_results": {"notes": ["The forces are those of its antiferromagnetic order at 0 K. Its spins then have less symmetry than the crystal, so the fit averages the force constants over their domains, and misses the harmonic forces by 4.3%. Heat that the spins carry is left out, and so is their scattering of phonons.", "The conductivity would be 13% higher without four-phonon scattering, and unchanged in the relaxation-time approximation.", "Our own correction for the longest sound waves, which phono3py's mesh samples poorly, gives 9% of the conductivity.", "A separate calculation of its harmonic spectrum, by frozen waves, found no imaginary mode at its own wavevectors.", "The remaining notes are on the crystal's structure and ground state.", "Learned potentials relaxed some other structures of this formula and put them higher, and DFT didn't calculate them, so one may still be lower.", "The magnetic order is undecided, since the lowest states are too close to rank with confidence.", "In its magnetic order, a distortion strains the crystal by up to 0.5% and shifts atoms by up to 0.04 Å, which is averaged out in the structure that is given."]}, "run_times": {"this_property": ["Drawing of randomly displaced supercells: 1 s on 4 vCPUs (AMD EPYC).", "r²SCAN single point, 30 runs (spin-polarised): from 5.2 min (48 atoms, 30 k-points) to 68 min (80 atoms, 28 k-points) on 16 vCPUs, summing to 11 h.", "r²SCAN single point, 2 runs (80 atoms, 48 k-points, spin-polarised): 16 to 39 min each on 32 vCPUs.", "phono3py and FourPhonon, phonon Boltzmann transport with three-phonon scattering and randomly sampled four-phonon processes, after a fit of force constants to given forces (4 atoms, 3,375 three-phonon q-points): 82 s on 16 vCPUs (Intel Xeon).", "Together these used 203 vCPU-hours."]}}